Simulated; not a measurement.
{"formula": "Zr", "space_group": "P6_3/mmc", "property": "relaxed structure and ground state", "method": {"name": "r²SCANh", "program": "dft", "in_general": "The crystal is relaxed with density functional theory in a plane-wave PAW code, using r²SCANh, a hybrid of r²SCAN with a tenth of exact exchange, with spin. DFT starts from a learned potential's guess (PET-MAD or PET-OMat) where that lies near the starting structure, and from the starting structure too where the guess goes far. A few collinear magnetic orders are tried wherever a moment survives, and the relaxation keeps the starting symmetry unless such an order lowers it. All this is at 0 K, for perfectly ordered crystals, without zero-point energy, spin–orbit coupling, a Hubbard U or long-range dispersion forces. Here r²SCAN relaxes each crystal first and searches its magnetic orders. r²SCANh then relaxes it again on a coarser k-mesh, and its energy is corrected to the usual mesh by the change that r²SCAN shows between the two. That leaves an error of about 2 meV per atom in an insulator, and up to 20 in a metal. Where both functionals give a crystal no moments and a gap of over 0.15 eV, and r²SCAN shows that the coarser mesh displaces its structure, that is corrected in the same way."}, "notes": ["r²SCANh began from r²SCAN's result, and ran on a coarser k-mesh. Its energy is corrected to the usual mesh by the change that r²SCAN shows between the two, which in a metal leaves it uncertain by 5 to 20 meV per atom."], "structure": {"cell": {"a": 3.251, "c": 5.15}, "sites": [["Zr", "2c", "1/3", "2/3", 0.25]], "relaxed_in": "r²SCANh", "starting_structure": "a measured one from the Crystallography Open Database", "before_relaxation": {"space_group": "P6_3/mmc", "cell": {"a": 3.232, "c": 5.147}, "sites": [["Zr", "2c", "1/3", "2/3", 0.25]]}}, "values": {"volume_Å3_per_atom": 23.57, "density_g_per_cm3": 6.43, "formation_energy_eV_per_atom": 0.013, "band_gap_eV": 0.0, "magnetic_order": "none"}, "measured": ["Measured at an unlisted temperature: a = 3.232 Å and c = 5.147 Å (Wyckoff, Crystal Structures, volume 1, 1963; COD 9008523). The relaxed volume is 1.2% larger."], "notes_on_the_results": {"notes": ["Relaxed Zr: space group P6_3/mmc, 2 atoms in the primitive cell, 23.57 Å³ per atom, 6.43 g/cm³", "Neighbours: Zr has 12 Zr (6 at 3.19 and 6 at 3.25 Å) [anticuboctahedron].", "Formation energy: 0.013 eV per atom, from ω-Zr (space group P6/mmm; r²SCANh puts this form 13 meV per atom lower than hcp Zr).", "Magnetism: no moments. No lower state with moments came from a search in r²SCAN.", "r²SCAN had relaxed the crystal to 23.50 Å³ per atom.", "Band gap (r²SCANh): none, so it is a metal."]}, "run_times": {"this_calculation": ["r²SCAN single point, 5 runs (2 atoms): from 3 s (1,152 k-points) to 7 s (1,352 k-points, spin-polarised, light settings) on 4 vCPUs, summing to 23 s.", "r²SCAN relaxation, 2 runs (2 atoms): 6 s (2,250 k-points, 5 steps) and 14 s (5,200 k-points, 4 steps) on 4 vCPUs.", "r²SCANh relaxation (2 atoms, 1,152 k-points, 4 steps): 2.0 min on 16 vCPUs (Intel Xeon).", "Together these used 35 vCPU-minutes."]}}